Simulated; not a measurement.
{"formula": "Sc5Ge3", "space_group": "P6_3/mcm", "property": "relaxed structure and ground state", "method": {"name": "RPBE", "program": "dft", "in_general": "The crystal is relaxed with density functional theory in a plane-wave PAW code, using RPBE, a GGA functional, with spin. DFT starts from a learned potential's guess (PET-MAD or PET-OMat) where that lies near the starting structure, and from the starting structure too where the guess goes far. A few collinear magnetic orders are tried wherever a moment survives, and the relaxation keeps the starting symmetry unless such an order lowers it. All this is at 0 K, for perfectly ordered crystals, without zero-point energy, spin–orbit coupling, a Hubbard U or long-range dispersion forces."}, "structure": {"cell": {"a": 8.036, "c": 5.971}, "sites": [["Sc", "4d", "1/3", "2/3", 0], ["Sc", "6g", 0.2408, 0, 0.25], ["Ge", "6g", 0.6062, 0, 0.25]], "relaxed_in": "RPBE", "starting_structure": "a calculated one from the Materials Project", "before_relaxation": {"space_group": "P6_3/mcm", "cell": {"a": 7.943, "c": 5.912}, "sites": [["Sc", "4d", "1/3", "2/3", 0], ["Sc", "6g", 0.2408, 0, 0.25], ["Ge", "6g", 0.6067, 0, 0.25]]}}, "values": {"volume_Å3_per_atom": 20.87, "density_g_per_cm3": 4.4, "formation_energy_eV_per_atom": -0.811, "band_gap_eV": 0.0, "magnetic_order": "none"}, "notes_on_the_results": {"notes": ["Relaxed Sc₅Ge₃: space group P6_3/mcm, 16 atoms in the primitive cell, 20.87 Å³ per atom, 4.40 g/cm³", "Neighbours: Sc1 has 6 Ge at 2.89 Å and 8 Sc (2 at 2.99 and 6 at 3.46 Å). Sc2 has 5 Ge (2 at 2.76, 1 at 2.94 and 2 at 3.23 Å) and 10 Sc (2 at 3.35, 4 at 3.46 and 4 at 3.56 Å). Ge has 9 Sc at 2.76 to 3.23 Å. The shortest Ge–Ge distance is 3.44 Å.", "Formation energy: −0.811 eV per atom, from hcp Sc (space group P6_3/mmc, ferromagnetic in RPBE, unlike the real metal) and Ge (space group Fd-3m).", "Magnetism: no moments. No lower state came from starting with parallel or opposed spins.", "Band gap (RPBE): none, so it is a metal. The density of states at the Fermi level, averaged over about 0.1 eV, is 0.62 per eV per atom."]}, "run_times": {"this_calculation": ["RPBE single point, 10 runs (16 atoms): from 27 s (150 k-points, light settings) to 74 s (150 k-points, spin-polarised, light settings) on 4 vCPUs (Intel Xeon), summing to 8.1 min.", "RPBE single point, 3 runs (spin-polarised, light settings): from 21 s (16 atoms, 150 k-points) to 31 s (32 atoms, 108 k-points) on 16 vCPUs (AMD EPYC), summing to 75 s.", "RPBE relaxation (16 atoms, 175 k-points, 6 steps): 9 s on 16 vCPUs (AMD EPYC).", "RPBE single point with band energies (16 atoms, 175 k-points, bands at 78 k-points): 9 s on 16 vCPUs (AMD EPYC).", "Together these used 57 vCPU-minutes."]}}